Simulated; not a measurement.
{"capacitor": "A film of wurtzite AlN (0001), 8 cation planes thick, at the polar bulk's lattice, between Ti-ended TiC(111) electrodes", "model": "It's a periodic stack at 0 K, which starts as one domain with abrupt, coherent interfaces, though the search may move their outermost anions. One slab of the electrode joins the film's top to the next image's bottom, which shorts the capacitor. The cell's area is 8.3 Å², each plane has 1 of the film's cations, and the electrodes are strained onto it. Unless a change is named, the film starts stoichiometric, in whole bilayers. Polarisation is counted from the flat, layered form's, so it points to the metal-polar face.", "method": "Plane-wave PAW DFT in VASP 6.6.1 at 520 eV, with 16 irreducible k-points, Gaussian smearing of 0.15 eV and no spin. For each face the learned potential PET-MAD proposed structures, from a basin-hopping search of the registry and the outermost atoms' places, at one orientation of the electrode. Where it found several low ones, they were ranked by three DFT steps each, in a film of 6 cation planes whose middle was held as in the bulk. The whole stack's atoms and its third cell vector were then relaxed in r²SCAN+rVV10, with PET-MAD proposing the steps. Every other method is a single point on that structure. A barrier is the distance from the Fermi level to the film's band edge, extrapolated to its outermost cations along the straight line of the electrostatic potential at its middle's atoms, whose slope is the field. In a polar (001) fluorite that line is fitted with a tail from each face, which falls to 31% a plane, so its field is the one that the middle would have without the faces' distortions. r²SCAN+rVV10's edges are those of a crystal that repeats the film's middle, on a Γ-centred mesh and without spin–orbit coupling. Each other method's edges are those, moved by its difference from r²SCAN+rVV10 in the bulk. r²SCAN+rVV10, PBEsol, LDA and RPBE, whose gaps are too small, are each self-consistent in the whole stack, as is TASK, whose gap is wider. The values with HSE06's edges keep r²SCAN+rVV10's potential and Fermi level in the stack. The polarisation is the Berry phase of the crystal that repeats the middle, and the displacement field adds the electrons' response to the film's field, by PBEsol's optical permittivity. A layer's offset is null where it lacks a fifth or more of the bulk's anions. A contact is a pair within 1.2 times the sum of its covalent radii, and isn't a bond where anions lie between two metals.", "known_errors": "These ideal interfaces miss our marks against measured ones, which are rough, oxidised and full of defects. Our 52 barriers with HSE06's edges are a mean of 0.6 eV (28%) off, counting three that we couldn't calculate as wholly wrong, and their changes between electrodes 0.47 eV (94%), with 71% of signs right. In GaN the Fermi level always came out too near the valence band, by up to 1.2 eV. In our own tests, HSE06 in the whole stack differed from its edges alone by a mean of 0.15 eV, and by up to 0.7 (25%). An electrode twice as thick moved two stacks' barriers by up to 0.07 eV (3%), and Quantum ESPRESSO matched VASP's PBEsol barriers to a mean of 0.01 eV (under 1%). The barriers' changes on switching also miss our mark. Eight are a mean of 0.7 eV (130%) from measured ones, which is worse than guessing no change. SrRuO₃'s screening length on BaTiO₃ is 2.1 and 3.4 times two measured ones. An electrode twice as thick moved two stacks' changes by 0.05 eV (14 and 10%). Faces of nearly the same energy can have very different barriers, and the search can miss a lower one. Between HfO₂, Hf₀.₅Zr₀.₅O₂ and ZrO₂ on one electrode, beyond the usual shift between those films, 30% of the barriers differed by over 0.25 eV (14% of their mean), and the worst by 2.5 eV, which can reverse the change on switching. So such a difference may come from the face that was found, and not from the film or electrode.", "numerical_checks": "The relaxation took 4 DFT points, and left a largest force of 0.022 eV/Å. A single point with spin ended with no moment over 0.05 µB. A finer k-mesh moves PBEsol's barriers by up to 0.004 eV (0.1% of its gap), and the voltage across the film from 0.725 to 0.726 V (by 0%).", "the_film's_bulk": {"lattice": "stress-free", "atoms_in_its_cell": 4, "that_cell's_r²SCAN+rVV10_edges_A": [3.101, 3.101, 4.968], "angles_deg": [90.0, 90.0, 120.0], "gaps_eV": {"r²SCAN+rVV10": 4.93, "PBEsol": 4.22, "LDA": 4.32, "RPBE": 4.34, "TASK": 6.01, "HSE06": 5.67}, "the_polar_phase's_r²SCAN+rVV10_polarisation_across_the_film_uC_per_cm2": 135.2, "its_PBEsol_optical_permittivity": 4.7}, "the_electrodes": {"crystal": "rock-salt TiC", "face": "Ti-ended TiC(111)", "r²SCAN+rVV10_bulk_a_b_c_A": [4.319, 4.319, 4.319], "principal_strains_to_fit_the_film_percent": [1.5, 1.5], "atomic_planes": 7, "atoms_in_its_first_plane": {"Ti": 1}}, "on_switching": {"about": "The downward state is the upward one inverted. Each polarity has its own lowest interfaces, so these include any change in their bonding or registry, which a real electrode may not follow. The effective screening length is ε₀ times the barrier's change over the displacement field's, and is negative where that bonding outweighs the imperfect screening.", "either_electrode": {"electron_barrier_with_the_polarisation_pointing_away_less_towards_it_eV": {"r²SCAN+rVV10": -0.82, "PBEsol": -0.73, "LDA": -0.7, "RPBE": -0.76, "TASK": -0.97, "the_methods_agree_in_sign": "yes", "PBEsol_on_a_finer_k-mesh": -0.73}, "r²SCAN+rVV10_effective_screening_length_A": -0.026}}, "polarised_upwards": {"outcome": "It stays polar, with 101% of the bulk's polarisation across its middle.", "between_the_outermost_cation_planes_A": 17.46, "barriers_at_the_bottom_and_top_eV": {"HSE06's edges on r²SCAN+rVV10's line-up": {"for_electrons": [2.14, 2.96], "for_holes": [3.55, 2.73]}, "r²SCAN+rVV10": {"for_electrons": [2.05, 2.87], "for_holes": [2.9, 2.08]}, "PBEsol": {"for_electrons": [1.72, 2.44], "for_holes": [2.52, 1.8]}, "LDA": {"for_electrons": [1.84, 2.53], "for_holes": [2.5, 1.81]}, "RPBE": {"for_electrons": [1.77, 2.53], "for_holes": [2.6, 1.83]}, "TASK": {"for_electrons": [2.68, 3.66], "for_holes": [3.35, 2.38]}, "PBEsol_on_a_finer_k-mesh": {"for_electrons": [1.72, 2.45], "for_holes": [2.52, 1.8]}}, "upward_field_in_the_film_MV_per_cm": {"r²SCAN+rVV10": 4.7, "PBEsol": 4.2, "LDA": 4.0, "RPBE": 4.4, "TASK": 5.6}, "r²SCAN+rVV10_in_the_middle": {"upward_polarisation_of_its_structure_at_no_field_uC_per_cm2": 137.2, "upward_displacement_field_uC_per_cm2": 139.2, "strain_across_the_film_percent": 0.1}, "r²SCAN+rVV10_cation_planes_from_the_bottom": {"height_A": [0.0, 2.49, 4.97, 7.46, 9.95, 12.44, 14.93, 17.46], "cations'_offset_above_their_layer's_anions_A": [0.59, 0.6, 0.6, 0.6, 0.6, 0.6, 0.6, 0.64], "that_offset_in_the_bulk_A": [0.59, 0.59, 0.59, 0.59, 0.59, 0.59, 0.59, 0.59], "states_at_the_Fermi_level_per_eV_and_cation": [0.0081, 0.00057, 5.5e-05, 9e-06, 3.5e-05, 0.00055, 0.0028, 0.0056], "cations'_mean_Bader_charge_e": [2.39, 2.4, 2.4, 2.4, 2.4, 2.4, 2.4, 1.49]}, "r²SCAN+rVV10_interfaces": {"bottom": {"outermost_cations_to_the_electrode's_first_plane_A": 2.62, "that_plane's_buckling_A": 0.0, "outermost_non-metals'_heights_beyond_those_cations_A": {"N": [0.59]}, "contacts_from_the_film_to_the_electrode": [{"pair": "N–Ti", "per_nm2": 12.0, "shortest_and_mean_A": [2.03, 2.03]}, {"pair": "Al–Ti", "per_nm2": 36.0, "shortest_and_mean_A": [3.17, 3.17]}], "Bader_charge_of_the_electrode's_nearer_half_e_per_nm2": 5.62, "outermost_non-metals'_mean_Bader_charges_e": {"N": -2.27}, "search": "PET-MAD relaxed 192 structures, and DFT tried 2. In J/m² over the chosen one they had 0.00, 0.17 in r²SCAN+rVV10, roughly, and 0.00, 0.14 on PET-MAD."}, "top": {"outermost_cations_to_the_electrode's_first_plane_A": 2.35, "that_plane's_buckling_A": 0.0, "outermost_non-metals'_heights_beyond_those_cations_A": {"N": [-0.64]}, "contacts_from_the_film_to_the_electrode": [{"pair": "Al–Ti", "per_nm2": 36.0, "shortest_and_mean_A": [2.95, 2.95]}], "the_film_is_reconstructed_here": "Its outermost cations lie up to 1.8 Å from the bulk's sites.", "Bader_charge_of_the_electrode's_nearer_half_e_per_nm2": 3.89, "outermost_non-metals'_mean_Bader_charges_e": {"N": -2.42}, "search": "PET-MAD relaxed 192 structures, and DFT tried 2. In J/m² over the chosen one they had 0.00, 0.19 in r²SCAN+rVV10, roughly, and 0.00, 0.33 on PET-MAD."}}, "r²SCAN+rVV10_structure": {"formula": "Al8N8Ti4C3", "cell_A": [[3.101, 0.0, 0.0], [-1.55, 2.685, 0.0], [0.002, 1.795, 29.549]], "atoms_x_y_z_A": "Ti 0.00 1.79 -4.99; C 3.10 0.00 -3.60; Ti 1.55 0.90 -2.62; N 1.55 0.90 -0.59; Al 0.00 0.01 0.00; N 0.00 0.01 1.89; Al 1.55 0.90 2.49; N 1.55 0.90 4.37; Al 0.00 0.01 4.97; N 0.00 0.01 6.86; Al 1.55 0.90 7.46; N 1.55 0.90 9.35; Al 0.00 0.01 9.95; N 0.00 0.00 11.84; Al 1.55 0.90 12.44; N 1.55 0.90 14.33; Al 0.00 0.00 14.93; N 0.00 0.00 16.82; Al 0.00 1.79 17.46; Ti 0.00 0.00 19.81; C 1.55 0.90 20.87; Ti 0.00 1.79 22.19; C 0.00 0.00 23.40"}}, "run_times": ["r²SCAN+rVV10 relaxation of the film's bulk crystal in VASP (4 atoms): 126 s on 32 vCPUs (AMD EPYC).", "r²SCAN+rVV10, PBEsol, LDA, RPBE, TASK band edges of the film's bulk crystal in VASP (4 atoms): 22 s on 32 vCPUs (AMD EPYC).", "HSE06 band edges of the film's bulk crystal in VASP (4 atoms): 49 s on 32 vCPUs (AMD EPYC).", "r²SCAN+rVV10 Berry phases and PBEsol optical permittivity of the film's bulk crystal in VASP (4 atoms): 206 s on 32 vCPUs (Intel Xeon).", "r²SCAN+rVV10 relaxation of an electrode's bulk crystal in VASP (8 atoms): 642 s on 16 vCPUs (AMD EPYC).", "search for an interface's structure with the learned potential PET-MAD, 2 runs (15 atoms): 74 to 93 s each on 32 vCPUs (AMD EPYC).", "first relaxation of a capacitor with the learned potential PET-MAD, 4 runs (19 to 23 atoms): 12 to 20 s each on 8 vCPUs (AMD EPYC).", "r²SCAN+rVV10 relaxation of a capacitor in VASP, with steps from PET-MAD, 4 runs (19 to 23 atoms): 163 to 250 s each on 32 vCPUs (AMD EPYC, Intel Xeon).", "r²SCAN+rVV10 single point of a capacitor in VASP, with Bader charges by critic2 (23 atoms): 90 s on 32 vCPUs (AMD EPYC).", "PBEsol, LDA, RPBE single points of a capacitor in VASP (23 atoms): 78 s on 32 vCPUs (AMD EPYC).", "PBEsol single point of a capacitor in VASP (23 atoms): 140 s on 32 vCPUs (AMD EPYC).", "r²SCAN+rVV10 single point of a capacitor with spin in VASP (23 atoms): 215 s on 32 vCPUs (AMD EPYC).", "TASK single point of a capacitor in VASP (23 atoms): 103 s on 32 vCPUs (AMD EPYC).", "r²SCAN+rVV10 band edges and Berry phase of a crystal that repeats the film's middle in VASP (4 atoms): 49 s on 32 vCPUs (AMD EPYC)."]}